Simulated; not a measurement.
{"formula": "C18H30O24Zn3", "space_group": "C2", "property": "Bader charges", "method": {"name": "r²SCAN+rVV10, with Bader's analysis of the density", "program": "our DFT code", "known_error": "In our tests on over 100 crystals, our DFT code's and VASP's mean charges of an element differed by 0.01 e in the median, and by about 0.3 e at most, in perchlorates, where our DFT code's match a calculation with all the electrons."}, "notes": ["Sites are numbered by element in the order of the structure's list, and are given only where an element's atoms differ by 0.05 e or more.", "A Bader charge is not an oxidation state: in a salt it's usually smaller, and in an alloy it also counts how the atoms share the space.", "Our own script averages the atoms' charges, and gives any maximum of the density on a bond between two like atoms of a non-metal or metalloid to those atoms.", "The remaining notes are on the crystal's structure and ground state.", "The gap in r²SCAN+rVV10 is typically 20 to 30% too narrow, by our tests."], "values": {"mean_charges_e": {"Zn": 1.45, "H": 0.53, "C": 0.56, "O": -1.26}, "charges_of_unlike_sites_e": {"H1": 0.1, "H2": 0.12, "H3": 0.61, "H4": 0.62, "H5": 0.65, "H6": 0.65, "H7": 0.66, "H8": 0.1, "H9": 0.09, "H10": 0.63, "H11": 0.61, "H12": 0.65, "H13": 0.66, "H14": 0.65, "H15": 0.62, "H16": 0.65, "C1": 1.67, "C2": 0.0, "C3": -0.02, "C4": -0.01, "C5": -0.01, "C6": 1.66, "C7": -0.02, "C8": 0.0, "C9": -0.02, "C10": -0.01, "C11": 1.72, "C12": 1.72}, "mean_basin_volumes_Å3": {"Zn": 8.9, "H": 2.5, "C": 7.9, "O": 16.5}}, "structure": {"cell": {"a": 17.164, "b": 12.983, "c": 6.333, "beta": 111.43}, "sites": [["Zn", "2a", 0, 0.0062, 0], ["Zn", "4c", 0.2415, 0.2102, 0.7621], ["H", "2a", 0, 0.6061, 0], ["H", "2b", 0, 0.3364, 0.5], ["H", "4c", 0.0625, 0.9334, 0.6847], ["H", "4c", 0.0746, 0.8742, 0.3392], ["H", "4c", 0.0965, 0.046, 0.7221], ["H", "4c", 0.1175, 0.8703, 0.1533], ["H", "4c", 0.1233, 0.1233, 0.4137], ["H", "4c", 0.1299, 0.3194, 0.202], ["H", "4c", 0.1315, 0.6215, 0.698], ["H", "4c", 0.1436, 0.8016, 0.8679], ["H", "4c", 0.177, 0.7697, 0.5302], ["H", "4c", 0.1971, 0.0463, 0.5609], ["H", "4c", 0.2134, 0.88, 1.0397], ["H", "4c", 0.245, 0.0798, 0.0938], ["H", "4c", 0.2232, 0.1877, 0.1752], ["H", "4c", 0.2474, 0.3461, 0.4223], ["C", "2a", 0, 0.1956, 0], ["C", "2a", 0, 0.309, 0], ["C", "2a", 0, 0.5227, 0], ["C", "2b", 0, 0.4197, 0.5], ["C", "2b", 0, 0.634, 0.5], ["C", "2b", 0, 0.7484, 0.5], ["C", "4c", 0.0735, 0.3623, 0.1138], ["C", "4c", 0.0743, 0.4727, 0.6093], ["C", "4c", 0.0741, 0.5799, 0.6098], ["C", "4c", 0.0744, 0.4694, 0.1114], ["C", "4c", 0.1527, 0.4126, 0.7247], ["C", "4c", 0.1556, 0.5246, 0.2278], ["O", "4c", 0.0656, 0.995, 0.7749], ["O", "4c", 0.0603, 0.1462, 0.1413], ["O", "4c", 0.0695, 0.7965, 0.5692], ["O", "4c", 0.0857, 0.9137, 0.2225], ["O", "4c", 0.1497, 0.3175, 0.6816], ["O", "4c", 0.1565, 0.6202, 0.1902], ["O", "4c", 0.1579, 0.1019, 0.5684], ["O", "4c", 0.1751, 0.8183, 0.0262], ["O", "4c", 0.2164, 0.459, 0.8595], ["O", "4c", 0.2178, 0.4736, 0.3552], ["O", "4c", 0.2206, 0.1482, 0.0425], ["O", "4c", 0.2353, 0.7732, 0.5444]], "relaxed_in": "r²SCAN+rVV10", "starting_structure": "a measured one from the Crystallography Open Database"}, "ground_state": {"method": "r²SCAN+rVV10", "program": "our DFT code", "energy_above_hull_meV_per_atom": 89, "magnetic_order": "none"}, "notes_on_the_results": {"notes": ["The basins leave out 2% of the cell, where the density is under 0.001 electrons per bohr³."]}, "run_times": {"this_property": ["Our DFT code, r²SCAN+rVV10 single point with Bader charges (75 atoms, 72 k-points): 59 s on 16 vCPUs (AMD EPYC)."]}}